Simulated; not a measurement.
{"material": "amorphous Al₉₅Ta₅ oxide", "family": "amorphous high-κ oxides", "design": {"base": "Al", "second": "Ta", "second_percent": 5, "third": null, "third_percent": 0, "fourth": null, "fourth_percent": 0, "nitrogen": 0}, "nominal_atomic_percent": {"Al": 37.25, "O": 60.78, "Ta": 1.96}, "method": "One cell of this glass, which learned potentials quenched from the melt and DFT then relaxed. One cell's values scatter about the glass's. Springs kept the hot anions from pairing. So fast a quench leaves more disorder than a real glass has, and the composition may really crystallise or unmix. VASP then calculated the cells in r²SCAN+rVV10 at one k-point, without spin. A cell counts as relaxed if no force is over 0.15 eV/Å. A learned potential proposes how the ions follow a strain or a field, and directions in which it slides are pinned. That can leave one cell's modulus a fifth too high. The moduli are Voigt's averages, an upper bound. Neighbours are counted within 1.32 times the cation's usual distance to its three nearest anions, and their means are over the cations. The mean bond length averages each kind of bond's median. The formation energy is from the elements' crystals and molecules, whose runs had their own cutoff and k-meshes, with no correction. The electrons' responses are plain r²SCAN's. The spectrum is of independent electrons on a finer mesh, with the empty bands raised by HSE06's shift. Tauc's line is fitted where α is 30,000 to 200,000 per cm, and no gap is given where it ends well below the cells' lowest transitions. The index is at 633 nm, from ε∞ in a finite field, with that spectrum's dispersion.", "check_against_measurements": {"summary": "Against measurements on dense films and bulk glasses of oxides and oxynitrides, this method's mean error, and its root-mean-square error in a change, were: density 1% low and 5% (45 cases); Young's modulus 18% low and 21% (29 cases); index 1% high and 3% (34 cases); dielectric constant κ 3% low and 37% (76 cases); Tauc gap 13% low and 23% (31 cases, and 1 with no value). Over amorphous materials of all sorts, they were 1% high and 2% for 50 bond lengths, and 1% high and 13% for 53 coordination numbers. No formation energy or thermal conductivity was compared.", "properties": {"density": {"bar": "met", "least_change_taken_as_resolved": "12%"}, "Young's modulus": {"bar": "missed, with an error in a change of 21% (23% among films), against a bar of 11% and 64% for predicting no change", "least_change_taken_as_resolved": "26%"}, "refractive index": {"bar": "missed, with an error in a change of 4.1% among films, against a bar of 3.5% and 19% for predicting no change", "least_change_taken_as_resolved": "7%"}, "dielectric constant κ": {"bar": "missed, with an error in a change of 37% (45% among films), against a bar of 15% and 90% for predicting no change", "least_change_taken_as_resolved": "57%"}, "Tauc gap": {"bar": "missed, with an error in a change of 23%, against a bar of 9% and 39% for predicting no change", "least_change_taken_as_resolved": "26%"}, "mean bond length": {"bar": "missed, with an error in a change of 2.7% among films, against a bar of 2% and 22% for predicting no change", "least_change_taken_as_resolved": "4%"}, "mean coordination number": {"bar": "missed, with an error in a change of 13% (15% among films), against a bar of 10% and 69% for predicting no change", "least_change_taken_as_resolved": "17%"}}}, "atoms_in_the_cell": {"Al": 38, "O": 62, "Ta": 2}, "density_g_per_cm3": 3.595, "youngs_modulus_gpa": 167.107, "mean_coordination": 4.725, "mean_bond_length_angstrom": 1.83, "formation_energy_ev_per_atom": -3.215, "bulk_modulus_gpa": 121.962, "shear_modulus_gpa": 65.706, "failures": [], "structure_from_the_learned_potential": {"cubic_cell_side_angstrom": 10.343, "positions_angstrom": {"Al": [[2.136, 2.85, 5.353], [8.66, 3.707, 1.707], [5.051, 6.945, 10.044], [6.721, 6.594, 7.344], [10.184, 2.298, 6.96], [8.901, 6.791, 2.344], [3.959, 0.023, 7.655], [0.269, 2.163, 10.098], [10.258, 7.153, 0.15], [7.324, 3.756, 6.681], [0.67, 1.824, 2.365], [3.658, 7.745, 2.433], [10.141, 4.998, 5.569], [6.117, 0.915, 5.703], [1.069, 10.072, 6.88], [4.848, 9.566, 0.311], [3.783, 4.86, 0.799], [6.286, 2.974, 3.719], [6.687, 1.126, 8.773], [6.68, 4.103, 9.541], [0.778, 7.388, 4.424], [4.492, 5.107, 5.183], [7.488, 1.286, 1.138], [4.602, 2.991, 7.411], [3.425, 3.116, 2.929], [6.431, 8.268, 4.38], [2.188, 8.654, 9.256], [9.16, 9.58, 3.366], [9.226, 4.686, 8.944], [3.419, 8.359, 4.912], [3.788, 7.316, 7.334], [0.907, 4.919, 2.502], [7.672, 9.019, 0.593], [0.476, 6.932, 7.578], [4.741, 2.035, 0.13], [7.319, 5.709, 4.208], [1.75, 0.274, 4.347], [4.708, 0.208, 3.05]], "O": [[1.388, 9.029, 5.364], [4.808, 7.854, 3.808], [2.295, 10.096, 8.194], [4.814, 1.982, 3.549], [5.829, 4.711, 3.954], [6.504, 2.374, 10.234], [7.404, 2.601, 2.428], [2.532, 4.525, 2.102], [6.017, 10.077, 4.358], [8.305, 4.822, 5.489], [1.77, 1.14, 5.916], [5.423, 5.135, 10.198], [1.026, 8.427, 0.092], [3.898, 9.368, 1.797], [0.073, 6.054, 1.492], [2.075, 2.02, 3.532], [10.289, 3.431, 2.452], [10.292, 8.777, 7.628], [0.651, 5.56, 4.103], [8.922, 3.307, 7.645], [2.792, 5.134, 9.659], [8.341, 9.228, 5.013], [8.699, 7.673, 0.783], [0.167, 0.403, 3.392], [3.382, 10.051, 4.161], [10.203, 6.819, 5.939], [2.89, 3.426, 6.91], [6.387, 2.77, 7.982], [7.69, 8.007, 7.749], [6.107, 8.292, 0.331], [0.914, 2.096, 8.389], [0.351, 3.941, 9.784], [3.841, 2.775, 9.064], [8.027, 10.039, 2.065], [4.292, 3.191, 1.349], [7.426, 7.321, 3.289], [6.552, 6.867, 5.59], [7.43, 5.147, 8.11], [9.757, 0.619, 6.754], [5.509, 0.675, 1.318], [6.936, 2.432, 5.314], [0.396, 3.281, 5.582], [2.15, 7.379, 7.988], [0.874, 5.027, 7.398], [7.646, 0.112, 9.89], [9.922, 8.008, 3.262], [5.206, 6.818, 8.215], [2.346, 7.578, 3.577], [3.88, 8.442, 9.612], [9.841, 6.389, 8.964], [8.299, 5.148, 2.758], [5.394, 4.382, 6.53], [1.465, 1.569, 0.845], [4.049, 6.596, 1.207], [4.642, 1.317, 6.639], [4.115, 8.923, 6.599], [9.143, 1.98, 0.734], [3.614, 6.559, 5.762], [4.97, 0.424, 9.182], [8.212, 4.398, 0.064], [3.32, 3.947, 4.529], [7.081, 0.292, 7.159]], "Ta": [[1.954, 3.929, 8.562], [8.574, 9.353, 6.861]]}}, "structure_relaxed_by_dft": {"cubic_cell_side_angstrom": 10.32, "positions_angstrom": {"Al": [[2.118, 2.843, 5.325], [8.646, 3.694, 1.708], [5.041, 6.928, 10.024], [6.71, 6.581, 7.332], [10.153, 2.289, 6.933], [8.877, 6.772, 2.335], [3.958, 0.021, 7.633], [0.264, 2.148, 10.064], [10.246, 7.138, 0.155], [7.303, 3.748, 6.665], [0.662, 1.808, 2.35], [3.641, 7.735, 2.428], [10.119, 4.996, 5.576], [6.108, 0.908, 5.688], [1.061, 10.059, 6.874], [4.84, 9.546, 0.305], [3.775, 4.852, 0.797], [6.274, 2.971, 3.711], [6.683, 1.121, 8.743], [6.666, 4.09, 9.523], [0.769, 7.381, 4.422], [4.473, 5.097, 5.163], [7.469, 1.278, 1.139], [4.59, 2.986, 7.385], [3.42, 3.108, 2.919], [6.417, 8.253, 4.37], [2.185, 8.645, 9.24], [9.13, 9.557, 3.361], [9.197, 4.677, 8.927], [3.409, 8.34, 4.905], [3.778, 7.295, 7.328], [0.91, 4.911, 2.515], [7.665, 8.998, 0.58], [0.473, 6.918, 7.562], [4.741, 2.027, 0.124], [7.302, 5.704, 4.201], [1.743, 0.267, 4.335], [4.701, 0.207, 3.045]], "O": [[1.384, 9.006, 5.363], [4.797, 7.841, 3.793], [2.297, 10.08, 8.176], [4.805, 1.979, 3.538], [5.811, 4.704, 3.938], [6.501, 2.365, 10.209], [7.388, 2.591, 2.423], [2.531, 4.52, 2.099], [6.011, 10.055, 4.346], [8.281, 4.817, 5.486], [1.75, 1.138, 5.9], [5.413, 5.122, 10.183], [1.027, 8.422, 0.104], [3.878, 9.359, 1.785], [0.08, 6.035, 1.491], [2.067, 2.012, 3.518], [10.274, 3.421, 2.452], [10.28, 8.765, 7.639], [0.655, 5.555, 4.113], [8.898, 3.295, 7.636], [2.788, 5.13, 9.628], [8.315, 9.208, 4.999], [8.682, 7.648, 0.773], [0.16, 0.401, 3.387], [3.375, 10.028, 4.154], [10.143, 6.835, 5.932], [2.877, 3.411, 6.881], [6.368, 2.762, 7.961], [7.678, 7.98, 7.776], [6.1, 8.273, 0.328], [0.911, 2.085, 8.36], [0.355, 3.93, 9.755], [3.831, 2.775, 9.037], [8.007, 10.013, 2.055], [4.281, 3.177, 1.339], [7.407, 7.31, 3.276], [6.544, 6.865, 5.583], [7.414, 5.134, 8.097], [9.718, 0.611, 6.749], [5.521, 0.665, 1.316], [6.924, 2.429, 5.302], [0.381, 3.27, 5.56], [2.14, 7.366, 7.973], [0.862, 5.029, 7.343], [7.644, 0.108, 9.854], [9.894, 7.988, 3.253], [5.194, 6.787, 8.199], [2.334, 7.564, 3.571], [3.877, 8.423, 9.58], [9.829, 6.37, 8.951], [8.285, 5.131, 2.761], [5.381, 4.371, 6.506], [1.469, 1.569, 0.832], [4.033, 6.588, 1.203], [4.628, 1.314, 6.613], [4.117, 8.898, 6.587], [9.131, 1.969, 0.739], [3.601, 6.543, 5.753], [4.963, 0.424, 9.157], [8.195, 4.384, 0.074], [3.304, 3.941, 4.513], [7.056, 0.28, 7.136]], "Ta": [[1.95, 3.92, 8.533], [8.559, 9.309, 6.855]]}}, "run_times": ["melt and quench on the learned potential PET-MAD-S 1.6 (with VASP's single points, to correct its pressure), 6 runs (102 atoms): 7,473 to 7,563 s each on 4 vCPUs (AMD EPYC).", "r²SCAN+rVV10 relaxation in VASP, 6 runs (102 atoms): 227 to 491 s each on 16 vCPUs (AMD EPYC).", "r²SCAN response to a field in VASP, 4 runs (102 atoms): 699 to 1,402 s each on 16 vCPUs (AMD EPYC).", "r²SCAN+rVV10 force constants in VASP, 4 runs (102 atoms): 402 to 657 s each on 16 vCPUs (AMD EPYC).", "r²SCAN+rVV10 elastic constants in VASP, 6 runs (102 atoms): 516 to 1,058 s each on 16 vCPUs (AMD EPYC, Intel Xeon).", "HSE06 levels in VASP, 4 runs (102 atoms): 90 to 175 s each on 16 vCPUs (AMD EPYC).", "r²SCAN optical spectrum in VASP, 4 runs (102 atoms): 460 to 965 s each on 16 vCPUs (AMD EPYC, Intel Xeon)."]}